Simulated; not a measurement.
{"formula": "BaCoTeO6", "space_group": "C2", "property": "altermagnetism and spin splitting", "method": {"name": "r²SCAN+U (U = 2.3 eV on Co)", "program": "dft", "known_error": "Its classing of a given order agreed with a second analysis for all 137 antiferromagnets in our tests, so it is as sure as the calculated order and structure."}, "notes": ["In the calculated order, spins are opposed in all of the Co–Co pairs at 5.05 Å and in none at 5.09 Å. The real crystal's pattern can be another.", "The values leave out spin–orbit coupling.", "The remaining notes are on the crystal's structure and ground state.", "The crystal's structure is within 0.1 Å of space group P312.", "In our tests on oxides, the gap in r²SCAN with a U missed measured ones by 0.5 eV on average, and was about as often too wide as too narrow.", "r²SCAN+U can choose the wrong magnetic order, or give one to a crystal that really has none.", "With a U, an order of the d orbitals can distort a crystal far more than it really does."], "caution": "The crystal's structure or ground state is in some doubt; see the notes after the results.", "values": {"is_altermagnet": false, "largest_spin_moment_within_a_sphere_μB": 0.96}, "structure": {"cell": {"a": 5.086, "b": 8.734, "c": 5.837, "beta": 90.56}, "sites": [["Ba", "2a", 0, 0, 0], ["Co", "2b", 0, 0.6698, 0.5], ["Te", "2b", 0, 0.3325, 0.5], ["O", "4c", 0.1124, 0.5029, 0.6855], ["O", "4c", 0.1875, 0.8032, 0.685], ["O", "4c", 0.1967, 0.1903, 0.6862]], "relaxed_in": "r²SCAN+U (U = 2.3 eV on Co)", "starting_structure": "a calculated one from the Alexandria database"}, "ground_state": {"method": "r²SCAN+U", "program": "dft", "energy_above_hull_meV_per_atom": 3, "magnetic_order": "antiferromagnetic"}, "notes_on_the_results": {"notes": ["It isn't an altermagnet, since a translation takes one spin's atoms to the other's, which makes the two spins' bands the same at every k-point. None of the orders that were searched is one.", "The remaining notes are on the crystal's structure and ground state.", "The crystal's relaxation began in space group P312 with 9 atoms in the primitive cell, and didn't keep that symmetry."]}}